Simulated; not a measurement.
{"formula": "Ca(OH)2", "space_group": "C2/c", "property": "elastic stiffness", "method": {"name": "r²SCAN, from the stresses under strains of about 1% with the atoms relaxed, at 0 K", "program": "dft", "known_error": "In our tests of r²SCAN on semiconductors and insulators without moments, the bulk modulus was typically 6% from the measured one (167 crystals), and the shear modulus 4%, mostly too high (57)."}, "notes": ["The constants are the independent ones, in Voigt's notation, with x along a and y in the plane of a and b.", "The first three moduli are a polycrystal's, as Hill's means of Reuss's and Voigt's bounds, and they give the sound speeds and the Debye temperature. The hydrostatic bulk modulus is a single crystal's, in the limit of zero pressure. The minimum conductivity is Cahill's estimate of what vibrations alone would carry in the same solid fully disordered, at high temperature, and isn't the crystal's.", "An elastically stable crystal can still have unstable vibrations.", "The remaining notes are on the crystal's structure and ground state.", "The gap in r²SCAN is typically 20 to 30% too narrow, by our tests."], "values": {"bulk_modulus_GPa": 55.9, "shear_modulus_GPa": 30.3, "young_modulus_GPa": 77.1, "poisson_ratio": 0.27, "elastically_stable": true, "elastic_constants_GPa": {"C11": 85.7, "C12": 43.1, "C13": 37.7, "C22": 106, "C23": 30.3, "C33": 95.6, "C44": 28.9, "C55": 32.9, "C66": 35.8, "C15": -2.7, "C25": -8.1, "C35": -8.1, "C46": -8.2}, "density_g_per_cm3": 2.55, "hydrostatic_bulk_modulus_GPa": 55.2, "bulk_modulus_bounds_GPa": [55.2, 56.6], "shear_modulus_bounds_GPa": [29.4, 31.2], "universal_anisotropy_index": 0.33, "bulk_over_shear_modulus": 1.84, "young_moduli_along_x_y_z_GPa": [60.6, 81.3, 76.4], "linear_compressibilities_along_x_y_z_per_TPa": [6.19, 5.3, 6.63], "longitudinal_sound_speed_km_per_s": 6.15, "transverse_sound_speed_km_per_s": 3.45, "mean_sound_speed_km_per_s": 3.84, "debye_temperature_K": 537, "minimum_lattice_thermal_conductivity_W_per_m_K": 1.6}, "measured": ["Measured on Ca(OH)2 (portlandite, P-3m1): Poisson's ratio 0.225 (polycrystal average from single-crystal elastic constants, Brillouin spectroscopy).", "Measured on Ca(OH)2 (P-3m1): Poisson's ratio 0.305.", "Measured on Ca(HO)2 (P-3m1): Poisson's ratio 0.23 (single crystal, Brillouin scattering).", "Measured on Ca(OH)2 (P-3m1): Young's modulus 38 GPa.", "Measured on Ca(HO)2 (P-3m1): Young's modulus 52.2 GPa (single crystal, Brillouin scattering).", "Measured on Ca(OH)2 (trigonal portlandite (brucite group), P-3m1): bulk modulus 39.6 GPa (single crystal, Brillouin spectroscopy).", "Measured on Ca(HO)2 (P-3m1): bulk modulus 37.8 GPa (powder, static compression).", "Measured on Ca(OH)2 (portlandite, P-3m1): density 2.23 g/cm³.", "Measured on Ca(OH)2 (P-3m1): density 2.3 g/cm³ (298 K).", "Measured on Ca(OH)2 (portlandite, P-3m1): density 2.23 g/cm³ (given as specific gravity).", "Measured on Ca(HO)2 (P-3m1): longitudinal speed of sound 5.2 km/s (single crystal, Brillouin scattering).", "Measured on Ca(HO)2 (P-3m1): shear modulus 20.9 GPa (single crystal, Brillouin scattering).", "Measured on Ca(HO)2 (P-3m1): shear modulus 21.2 GPa (single crystal, Brillouin scattering).", "Measured on Ca(HO)2 (P-3m1): transverse speed of sound 3.08 km/s (single crystal, Brillouin scattering).", "Measured on Ca(HO)2 (P-3m1): transverse speed of sound 3.05 km/s (single crystal, Brillouin scattering)."], "structure": {"cell": {"a": 9.551, "b": 7.06, "c": 6.177, "beta": 111.8}, "sites": [["Ca", "8f", 0.183, 0.1305, 0.2169], ["O", "8f", 0.0994, 0.171, 0.527], ["O", "8f", 0.1576, 0.4097, 0.9974], ["H", "8f", 0.0418, 0.2512, 0.5905], ["H", "8f", 0.0824, 0.4954, 0.4253]], "relaxed_in": "r²SCAN", "starting_structure": "a calculated one from the Open Quantum Materials Database"}, "ground_state": {"method": "r²SCAN", "program": "dft", "energy_above_hull_meV_per_atom": 20, "magnetic_order": "none"}, "notes_on_the_results": {"notes": ["The remaining notes are on the crystal's structure and ground state.", "The crystal lies 20 meV per atom above another structure of this formula, a measured one (COD 1001769) in space group P-3m1."]}, "run_times": {"this_property": ["r²SCAN relaxation in a fixed cell for the elastic constants, 9 runs (20 atoms, 105 k-points): from 5 s (1 step) to 21 s (5 steps) on 16 vCPUs, summing to 1.9 min."]}}